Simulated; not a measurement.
{"title": "Mo dissolved in β-W", "series": ["Guests in β-W, on the host's site", "Mo in elemental metals, on the host's site"], "method": "Plane-wave PAW DFT in our DFT code, in a neutral periodic cell of the ideal crystal, of fixed size, at 0 K, with no zero-point energy or spin–orbit coupling. The learned potential PET-OMat-S 1.0 proposed starting structures, and gives none of the values. r²SCAN relaxed them with quicker settings: a 2×2×2 k-mesh, a smearing of 0.2 eV, coarser grids, larger cores for a host's late metals, and plane waves that fade out around 390 eV. r²SCAN's energies are single points at those structures, on a 5×5×5 mesh (interpolated from a coarser one) with that cutoff at 450 eV and a search for lower electronic and magnetic states, and are extrapolated from a smearing of 0.1 eV to none. PBEsol, RPBE and optB86b-vdW gave single points on the coarse mesh, with spin only where r²SCAN has moments and with those structures stretched to each one's own lattice, and take r²SCAN's correction for the mesh.", "definitions": "A solution energy is that of putting one guest atom in the crystal, and is positive where that costs energy. The guest comes from body-centred cubic Mo. A removed host atom joins the host. A relaxation volume is by how much the defect would swell a free crystal, from the cell's pressure. The strain energy is roughly what that swelling would take off the solution energy, and hasn't been taken off. A route's highest saddle includes the making of any vacancy, and so is its activation energy in equilibrium, along its easiest direction. Routes and sites that aren't listed aren't compared, and may be lower.", "known_errors": "These solution energies haven't been checked against measurements. In metals, solutes' activation energies by vacancies were on average 6% off the measured ones, and their differences 74%. That misses our mark for the differences. In tests, a final mesh 1.6 times as dense moved 9 solution energies by 0.03 eV on average (0.9% of their size, and 0.06 eV at most). Cells of twice the size moved 15 solution energies by 0.05 eV on average (1.4% of their size, and 0.19 eV at most). VASP in our DFT code's place moved 9 solution energies by 0.01 eV on average (0.3% of their size, and 0.03 eV at most).", "host": {"name": "β-W", "structure": "A15 (the β phase)", "space_group": "Pm-3n (223)", "r²SCAN lattice constants, Å": [5.054, 5.054, 5.054], "r²SCAN bulk modulus, GPa": 314, "supercell": "128 sites, at least 14.29 Å from their images"}, "sites": {"on the W site": {"solution energy, eV": {"r²SCAN": 0.08, "PBEsol": 0.07, "RPBE": 0.06, "optB86b-vdW": 0.07}, "agreement": "r²SCAN, PBEsol, RPBE and optB86b-vdW put it from 0.06 to 0.08 eV, a spread of 25% of r²SCAN's value.", "in r²SCAN": {"guest's nearest atoms' distances, Å": {"W": [2.51, 2.51, 2.82, 2.82, 2.82, 2.82, 3.1, 3.1, 3.1, 3.1, 3.1, 3.1, 3.1, 3.1]}, "guest's Bader charge, e": 0.24, "guest's Bader volume, Å³": 14.7, "guest's moment, μB": 0.0, "relaxation volume, Å³": -0.2, "those distances in the perfect crystal, Å": {"W": [2.53, 2.53, 2.83, 2.83, 2.83, 2.83, 3.09, 3.09, 3.09, 3.09, 3.09, 3.09, 3.09, 3.09]}, "guest's distance from the site, Å": 0.0, "largest move of a host atom, Å": 0.02, "strain energy of the fixed cell, eV": 0.0, "atoms around the guest (x y z from it, Å)": "W -2.51 0.00 0.00; W 2.51 0.00 0.00; W -1.26 0.00 2.53; W -1.26 0.00 -2.53; W 1.26 -2.53 0.00; W 1.26 2.53 0.00; W -1.26 -2.53 1.26; W -1.26 -2.53 -1.26; W -1.26 2.53 1.26; W -1.26 2.53 -1.26; W 1.27 1.27 2.53; W 1.27 -1.26 -2.53; W 1.27 -1.27 2.53; W 1.27 1.27 -2.53", "each Wyckoff site's energy over the lowest, with the quicker settings, eV": [["2a", 0.09], ["6c", 0.0]]}}}, "compared": {"each route's highest saddle over the guest on its lowest site, eV": {"by vacancies": {"r²SCAN": 6.69, "PBEsol": 6.49, "RPBE": 6.19, "optB86b-vdW": 6.3}}}, "run_times": ["r²SCAN relaxation of the perfect supercell, in our DFT code (128 atoms): 149 s on 16 vCPUs (AMD EPYC).", "r²SCAN single points at the full cutoff, on the fine mesh with a search for lower electronic states, and on the coarse mesh, in our DFT code, 2 runs (128 atoms): 1,072 to 2,515 s each on 16 vCPUs (AMD EPYC, Intel Xeon).", "single points in PBEsol, RPBE, optB86b-vdW, in our DFT code, 2 runs (128 atoms): 197 to 717 s each on 8 vCPUs (AMD EPYC, Intel Xeon).", "relaxations of a reference crystal or molecule in each functional, in our DFT code, 6 runs (1 to 8 atoms): 5 to 18 s each on 8 vCPUs (AMD EPYC).", "a search for single sites' forms with the learned potential PET-OMat-S 1.0, which only proposes structures (128 atoms): 60 s on 4 vCPUs (AMD EPYC).", "r²SCAN relaxations of one site, in our DFT code (128 atoms): 731 s on 8 vCPUs (AMD EPYC)."]}